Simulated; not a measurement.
{"formula": "YAsSe4", "space_group": "P-1", "property": "relaxed structure and formation energy", "method": {"name": "r²SCAN+rVV10", "program": "dft", "known_error": "On layered crystals in our tests, it missed measured formation enthalpies by 0.08 eV per atom and volumes by 1.9% on average. Its competing phases and elements may have used any of our builds. Put on one zero, their energies agreed within 0.13 meV per atom in nine of ten, but about one magnetic run in fifty ended in another state."}, "notes": ["The hull is built from a list of measured and predicted phases of these elements, in the same method. Most of those were relaxed by a learned potential and then loosely by DFT, which in a few left the potential's cell as it was.", "In our tests the cohesive energies of 22 transition metals missed by 0.4 eV per atom on average, and a compound carries its elements' errors in proportion.", "A label such as Se1 counts that element's sites, in the structure's order.", "The formation energy is relative to hcp Y (ferromagnetic in r²SCAN+rVV10, unlike the real metal; the moments lower that metal by about 40 meV per Y atom), grey As and trigonal Se.", "Our list of phases has no other structure of this formula, so none was compared."], "caution": "Some of these results are doubtful; see the notes after them.", "values": {"formation_energy_eV_per_atom": -0.888, "energy_above_hull_meV_per_atom": 97, "cohesive_energy_eV_per_atom": 3.92, "band_gap_eV": 0.8, "gap_is_direct": false, "least_direct_gap_eV": 0.87, "density_g_per_cm3": 4.82, "volume_Å3_per_atom": 27.53, "magnetic_order": "none", "dimensions_of_bonding": 2, "is_polar": false, "nearest_neighbours_Å": {"As–Se": 2.29, "Y–Se": 2.85}, "neighbours": {"Y": "7 Se at 2.85 to 3.04 Å", "As": "4 Se (1 at 2.29, 1 at 2.34 and 2 at 2.35 Å) [AsSe₄ tetrahedron, angles 98 to 119°]", "Se1": "1 As at 2.35 Å and 2 Y at 2.93 and 2.97 Å", "Se2": "1 As at 2.34 Å and 2 Y at 2.95 and 3.01 Å", "Se3": "1 As at 2.29 Å and 1 Y at 2.85 Å", "Se4": "1 As at 2.35 Å and 2 Y at 2.95 and 3.04 Å"}, "lowest_mixture_of_other_formulas": [{"formula": "Y8Se15", "space_group": "Amm2", "share_of_atoms": 0.479, "formation_energy_eV_per_atom": -1.936, "structure_is_by_analogy": true}, {"formula": "As2Se3", "space_group": "P2_1/c", "share_of_atoms": 0.417, "formation_energy_eV_per_atom": -0.137, "structure_is_from": "the Materials Project"}, {"formula": "Se", "share_of_atoms": 0.104}], "energy_above_that_mixture_meV_per_atom": 97}, "structure": {"cell": {"a": 6.843, "b": 6.978, "c": 7.058, "alpha": 83.64, "beta": 88.18, "gamma": 80.56}, "sites": [["Y", "2i", 0.2062, 0.1982, 0.0683], ["As", "2i", 0.3092, 0.7707, 0.7927], ["Se", "2i", 0.0672, 0.0501, 0.7336], ["Se", "2i", 0.1104, 0.5332, 0.7601], ["Se", "2i", 0.412, 0.2591, 0.3959], ["Se", "2i", 0.4028, 0.772, 0.1101]], "relaxed_in": "r²SCAN+rVV10", "before_relaxation": {"source": "a calculated one from the Alexandria database", "space_group": "P-1", "cell": {"a": 6.919, "b": 7.047, "c": 7.787, "alpha": 86.21, "beta": 87.3, "gamma": 80.12}, "sites": [["Y", "2i", 0.2022, 0.2011, 0.0603], ["As", "2i", 0.3156, 0.7634, 0.8083], ["Se", "2i", 0.067, 0.036, 0.7536], ["Se", "2i", 0.1202, 0.5207, 0.7816], ["Se", "2i", 0.3992, 0.2631, 0.3624], ["Se", "2i", 0.4002, 0.7806, 0.0981]]}}, "notes_on_the_results": {"notes": ["DFT reaches this structure both by itself and after a learned potential has taken the relaxation's first steps. No distortion of lower symmetry was looked for, except any that an order of spins or orbitals brings, so the crystal may be unstable against one.", "Through its 7 Se, Y shares edges with 3 Y and 3 As, and a corner with 1 As. Through its 4 Se, As shares edges with 3 Y, and a corner with 1 Y.", "The strongest bonds, judged by their lengths, form layers, and the shortest contact between those is Se–Se at 3.62 Å.", "No moments survive from a start with parallel spins.", "The band gap is indirect, from the zone-boundary point k = (0.5, 0, 0) to a point near k = (0.05, 0.02, 0.22). The least direct gap lies at Γ. Here k is in the reciprocal axes of the conventional cell.", "At its size, the gap in r²SCAN+rVV10 is typically 20 to 40% too narrow, by our tests, and can be under half the real one."]}, "run_times": {"relaxation_and_ground_state": ["The learned potential PET-MAD, first guess at the structure, which DFT may not use (12 atoms): 12 s on 4 vCPUs (AMD EPYC).", "r²SCAN+rVV10 single point, 4 runs (12 atoms): from 10 s (36 k-points, spin-polarised) to 23 s (192 k-points) on 16 vCPUs (AMD EPYC), summing to 61 s.", "r²SCAN+rVV10 relaxation, 5 runs (12 atoms): from 14 s (3×3×3 k-mesh, 7 steps) to 21 s (36 k-points, 9 steps) on 16 vCPUs (AMD EPYC), summing to 83 s.", "r²SCAN+rVV10 single point with band energies, 3 runs (12 atoms, 90 k-points): from 13 s (bands at 30 k-points) to 28 s (bands at 216 k-points) on 16 vCPUs (AMD EPYC), summing to 57 s.", "Together these used 54 vCPU-minutes."]}}